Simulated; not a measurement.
{"material": "amorphous Si₆₁Zr₃₉ oxide", "family": "optical oxide films and glasses", "design": {"base": "Si", "second": "Zr", "second_percent": 39, "third": null, "third_percent": 0, "fourth": null, "fourth_percent": 0}, "nominal_atomic_percent": {"O": 66.67, "Si": 20.33, "Zr": 13.0}, "method": "One cell of this glass, which learned potentials quenched from the melt and DFT then relaxed. One cell's values scatter about the glass's. Springs kept the hot anions from pairing. So fast a quench leaves more disorder than a real glass has, and the composition may really crystallise or unmix. VASP then calculated the cells in r²SCAN+rVV10 at one k-point, without spin. A cell counts as relaxed if no force is over 0.15 eV/Å. A learned potential proposes how the ions follow a strain or a field, and directions in which it slides are pinned. That can leave one cell's modulus a fifth too high. The moduli are Voigt's averages, an upper bound. Neighbours are counted within 1.32 times the cation's usual distance to its three nearest anions, and their means are over the cations. The mean bond length averages each kind of bond's median. The formation energy is from the elements' crystals and molecules, whose runs had their own cutoff and k-meshes, with no correction. The electrons' responses are plain r²SCAN's. The spectrum is of independent electrons on a finer mesh, with the empty bands raised by HSE06's shift. Tauc's line is fitted where α is 30,000 to 200,000 per cm, and no gap is given where it ends well below the cells' lowest transitions. The index is at 633 nm, from ε∞ in a finite field, with that spectrum's dispersion.", "check_against_measurements": {"summary": "Against measurements on dense films and bulk glasses of oxides and oxynitrides, this method's mean error, and its root-mean-square error in a change, were: density 1% low and 5% (45 cases); Young's modulus 18% low and 21% (29 cases); index 1% high and 3% (34 cases); dielectric constant κ 3% low and 37% (76 cases); Tauc gap 13% low and 23% (31 cases, and 1 with no value). Over amorphous materials of all sorts, they were 1% high and 2% for 50 bond lengths, and 1% high and 13% for 53 coordination numbers. No formation energy or thermal conductivity was compared.", "properties": {"density": {"bar": "met", "least_change_taken_as_resolved": "12%"}, "Young's modulus": {"bar": "missed, with an error in a change of 21% (23% among films), against a bar of 11% and 64% for predicting no change", "least_change_taken_as_resolved": "26%"}, "refractive index": {"bar": "missed, with an error in a change of 4.1% among films, against a bar of 3.5% and 19% for predicting no change", "least_change_taken_as_resolved": "7%"}, "dielectric constant κ": {"bar": "missed, with an error in a change of 37% (45% among films), against a bar of 15% and 90% for predicting no change", "least_change_taken_as_resolved": "57%"}, "Tauc gap": {"bar": "missed, with an error in a change of 23%, against a bar of 9% and 39% for predicting no change", "least_change_taken_as_resolved": "26%"}, "mean bond length": {"bar": "missed, with an error in a change of 2.7% among films, against a bar of 2% and 22% for predicting no change", "least_change_taken_as_resolved": "4%"}, "mean coordination number": {"bar": "missed, with an error in a change of 13% (15% among films), against a bar of 10% and 69% for predicting no change", "least_change_taken_as_resolved": "17%"}}}, "known_limit": "In the comparison with measurements, five of nine films with much La or Zr had a calculated κ of 1.6 to 1.8 times the measured one, though two of LaLuO₃ had a third too little. So a rise in κ that comes from adding either may not be real.", "atoms_in_the_cell": {"O": 66, "Si": 20, "Zr": 13}, "density_g_per_cm3": 3.354, "youngs_modulus_gpa": 74.763, "mean_coordination": 4.727, "mean_bond_length_angstrom": 1.86, "formation_energy_ev_per_atom": -3.204, "static_dielectric_constant": 8.067, "refractive_index": 1.723, "tauc_gap_ev": 5.932, "bulk_modulus_gpa": 40.368, "shear_modulus_gpa": 31.378, "electronic_dielectric_constant": 2.904, "hse06_gap_between_levels_at_gamma_ev": 5.404, "failures": [], "structure_from_the_learned_potential": {"cubic_cell_side_angstrom": 11.175, "positions_angstrom": {"O": [[6.167, 10.327, 6.279], [5.69, 1.726, 5.073], [9.334, 1.051, 0.421], [5.462, 3.3, 7.442], [0.243, 9.383, 6.278], [5.911, 10.387, 3.639], [3.275, 5.371, 4.985], [4.524, 8.71, 7.461], [2.853, 10.812, 4.106], [9.221, 7.598, 1.538], [7.527, 1.285, 7.495], [1.694, 10.73, 8.941], [4.238, 5.099, 2.375], [1.14, 0.636, 5.881], [2.819, 2.34, 4.889], [6.23, 3.708, 3.505], [1.089, 4.977, 8.464], [2.56, 5.786, 10.58], [9.711, 5.254, 1.742], [10.319, 2.784, 2.139], [0.863, 8.233, 3.992], [5.988, 10.214, 8.807], [9.999, 5.668, 7.649], [6.497, 6.215, 2.678], [6.342, 4.375, 0.901], [5.525, 7.655, 5.244], [4.001, 8.584, 3.254], [9.792, 0.379, 6.467], [9.566, 4.745, 4.002], [8.229, 10.231, 2.349], [9.482, 0.679, 9.053], [7.158, 8.067, 7.269], [10.569, 3.294, 10.664], [0.46, 9.352, 1.618], [5.723, 5.881, 6.927], [10.687, 10.681, 4.104], [2.686, 7.579, 1.36], [1.075, 6.834, 6.464], [9.155, 8.03, 4.089], [9.346, 6.021, 10.411], [5.373, 2.585, 10.462], [4.19, 1.197, 8.606], [7.841, 6.11, 5.36], [5.641, 8.142, 0.637], [5.877, 4.96, 9.488], [0.377, 6.586, 0.611], [3.18, 3.6, 9.274], [2.728, 2.461, 2.184], [0.092, 4.411, 5.943], [3.925, 10.005, 10.39], [10.49, 10.086, 10.566], [8.063, 2.911, 5.2], [2.487, 10.922, 1.407], [6.008, 0.054, 1.209], [9.676, 2.849, 7.617], [3.77, 0.159, 6.306], [7.888, 10.212, 10.566], [0.718, 1.292, 0.674], [0.906, 4.513, 3.081], [7.883, 3.428, 10.192], [7.793, 4.612, 7.734], [2.77, 8.477, 5.685], [3.384, 5.984, 8.076], [1.649, 8.289, 10.237], [7.365, 1.397, 3.084], [3.033, 1.561, 10.881]], "Si": [[5.828, 4.722, 2.368], [6.72, 6.958, 6.142], [6.887, 2.398, 4.243], [3.939, 2.287, 9.793], [6.391, 3.829, 10.563], [9.96, 6.463, 0.625], [1.803, 7.061, 0.061], [9.13, 1.299, 7.629], [2.581, 5.076, 9.116], [10.486, 2.158, 0.63], [2.314, 1.359, 1.128], [9.219, 11.065, 10.432], [1.144, 8.235, 5.591], [0.344, 5.492, 7.099], [2.616, 0.794, 5.272], [6.891, 11.111, 2.561], [10.532, 4.243, 2.771], [11.006, 10.868, 5.678], [6.199, 4.627, 7.918], [6.086, 9.278, 7.512]], "Zr": [[2.704, 3.912, 3.658], [5.674, 1.345, 6.998], [3.54, 10.368, 8.544], [2.1, 9.354, 2.754], [4.656, 9.744, 4.951], [8.516, 6.437, 3.285], [3.742, 6.716, 6.304], [9.431, 4.308, 9.326], [4.635, 7.259, 1.986], [9.174, 4.314, 6.098], [5.941, 9.926, 10.927], [9.912, 9.353, 2.787], [1.227, 10.164, 10.793]]}}, "structure_relaxed_by_dft": {"cubic_cell_side_angstrom": 11.154, "positions_angstrom": {"O": [[6.154, 10.31, 6.266], [5.679, 1.7, 5.069], [9.305, 1.049, 0.421], [5.442, 3.294, 7.424], [0.231, 9.378, 6.276], [5.904, 10.384, 3.617], [3.284, 5.396, 4.967], [4.538, 8.663, 7.475], [2.845, 10.81, 4.093], [9.182, 7.59, 1.517], [7.515, 1.306, 7.503], [1.668, 10.706, 8.904], [4.227, 5.078, 2.36], [1.123, 0.654, 5.86], [2.834, 2.358, 4.901], [6.197, 3.709, 3.531], [1.076, 4.966, 8.467], [2.556, 5.758, 10.578], [9.692, 5.253, 1.74], [10.302, 2.774, 2.147], [0.883, 8.206, 4.0], [5.972, 10.228, 8.779], [9.979, 5.662, 7.625], [6.484, 6.203, 2.677], [6.357, 4.344, 0.911], [5.523, 7.653, 5.226], [3.983, 8.561, 3.271], [9.753, 0.382, 6.44], [9.553, 4.735, 3.998], [8.201, 10.219, 2.315], [9.482, 0.668, 9.037], [7.168, 8.055, 7.253], [10.563, 3.297, 10.658], [0.469, 9.314, 1.609], [5.72, 5.879, 6.919], [10.67, 10.657, 4.08], [2.679, 7.563, 1.363], [1.087, 6.833, 6.476], [9.168, 8.019, 4.074], [9.298, 6.004, 10.379], [5.363, 2.567, 10.444], [4.172, 1.176, 8.593], [7.829, 6.093, 5.336], [5.635, 8.14, 0.654], [5.882, 4.943, 9.479], [0.364, 6.57, 0.593], [3.166, 3.576, 9.254], [2.709, 2.451, 2.197], [0.11, 4.411, 5.926], [3.894, 9.986, 10.355], [10.461, 10.051, 10.567], [8.059, 2.891, 5.189], [2.487, 10.891, 1.406], [5.972, 0.082, 1.186], [9.683, 2.842, 7.6], [3.751, 0.154, 6.3], [7.858, 10.192, 10.538], [0.712, 1.273, 0.673], [0.916, 4.536, 3.06], [7.882, 3.385, 10.162], [7.788, 4.597, 7.711], [2.77, 8.499, 5.719], [3.388, 5.962, 8.077], [1.653, 8.266, 10.205], [7.348, 1.417, 3.053], [3.021, 1.546, 10.866]], "Si": [[5.821, 4.705, 2.368], [6.717, 6.952, 6.125], [6.87, 2.39, 4.24], [3.929, 2.267, 9.776], [6.395, 3.802, 10.548], [9.925, 6.455, 0.608], [1.8, 7.044, 0.065], [9.118, 1.299, 7.619], [2.575, 5.055, 9.111], [10.465, 2.15, 0.636], [2.306, 1.348, 1.136], [9.198, 11.038, 10.416], [1.147, 8.233, 5.601], [0.351, 5.486, 7.093], [2.607, 0.808, 5.266], [6.871, 11.111, 2.531], [10.521, 4.24, 2.765], [10.975, 10.854, 5.658], [6.191, 4.617, 7.902], [6.091, 9.263, 7.504]], "Zr": [[2.714, 3.925, 3.656], [5.661, 1.333, 6.999], [3.507, 10.331, 8.497], [2.1, 9.333, 2.758], [4.652, 9.741, 4.928], [8.504, 6.426, 3.276], [3.74, 6.724, 6.316], [9.424, 4.292, 9.302], [4.627, 7.244, 2.0], [9.165, 4.301, 6.078], [5.91, 9.915, 10.897], [9.889, 9.341, 2.75], [1.226, 10.142, 10.767]]}}, "run_times": ["melt and quench on the learned potential PET-MAD-S 1.6 (with VASP's single points, to correct its pressure), 6 runs (99 to 102 atoms): 6,514 to 7,518 s each on 4 vCPUs (AMD EPYC).", "r²SCAN+rVV10 relaxation in VASP, 6 runs (99 to 102 atoms): 287 to 1,110 s each on 16 vCPUs (AMD EPYC, Intel Xeon).", "r²SCAN response to a field in VASP, 4 runs (99 to 102 atoms): 1,153 to 2,102 s each on 16 vCPUs (AMD EPYC, Intel Xeon).", "r²SCAN+rVV10 force constants in VASP, 4 runs (99 to 102 atoms): 569 to 837 s each on 16 vCPUs (AMD EPYC, Intel Xeon).", "r²SCAN+rVV10 elastic constants in VASP, 6 runs (99 to 102 atoms): 693 to 1,354 s each on 16 vCPUs (AMD EPYC, Intel Xeon).", "HSE06 levels in VASP, 4 runs (99 to 102 atoms): 165 to 218 s each on 16 vCPUs (Intel Xeon).", "r²SCAN optical spectrum in VASP, 4 runs (99 to 102 atoms): 631 to 1,020 s each on 16 vCPUs (AMD EPYC, Intel Xeon)."]}